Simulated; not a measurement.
{"what": "Modifying a surface, as before an etch: added HCl, on bare AlN(10-10)", "coverage": "4 HCl molecules in the cell, which is 4.3 per nm², or 2/3 for each (1×1) cell of the unreconstructed face", "series": "The coverage changes, through 1, 2, 3, 4, 6 and 9 in the cell.", "method": "Plane-wave PAW DFT in our DFT code, with a smooth cutoff centred on 570 eV, a Γ-centred 2×2 mesh, a dipole correction, and Gaussian smearing of 0.02 eV, extrapolated to zero. Slabs and gases were relaxed in r²SCAN+rVV10. RPBE, rev-vdW-DF2 and HSE06 are single points on the r²SCAN+rVV10 structures and lattice, and of those only rev-vdW-DF2 has dispersion. The cell keeps the untreated lattice, so a modified layer can be strained. Energies have no zero-point, thermal or spin–orbit terms, and none is a barrier. Each slab's energy had a search for lower electronic states, spin-polarised ones included (a lighter one in HSE06). Each gas is the lowest of a few shapes, in each functional's own lowest spin, which needn't be the measured ground state.", "starting_surface": "Al₄₈N₄₈, over 92.6 Å². The slab was cut from the bulk crystal, with 4 bilayers and a bare, relaxed back. The lowest 2 are held.", "search": "Basin hopping with short anneals, on the learned potentials PET-MAD-XS and PET-MAD-S (1.6), which have no spin, tried 8,845 structures, with the added atoms on the surface, in its bonds and beneath it. The lowest structures on like materials, at a lower coverage (repeated at other sites) and with other added elements were also tried here, first on a learned potential. The surface's own atoms could move, but none was added or lost. A structure didn't count if a molecule had come off (but for a hydride that hydrogen bonds hold), if two like added atoms had bonded, if one lay among the held atoms, or if it stood over 6 Å above the starting top. DFT calculated 16 of them and relaxed 4, with PET-MAD-S choosing the optimiser's steps. The lowest in this cell needn't be the real surface's form, nor one that it can reach.", "known_errors": "This surface's values haven't been checked against measurements. On elemental metals, r²SCAN+rVV10 overbound 14 measured adatoms by a mean 12% of their bonds (0.41 eV), and RPBE erred by 5%. Against nine measured enthalpies of reactions among main-group gases, the bare electronic energies were off by a mean 2% (0.16 eV) in r²SCAN+rVV10, 8% in RPBE, 5% in rev-vdW-DF2 and 2% in HSE06. Against four of tungsten's fluorides, which also lack spin–orbit coupling, r²SCAN+rVV10 overbound by a mean 7% (0.9 eV). Removal energies haven't been checked against measurements, and aren't etch rates. They can jump by several eV between coverages, with how well the hole heals. Of about 1,600 whose remaining atoms another calculation also reached, a fifth were over 10% lower with the rest in its lowest known form. RPBE's removal energies can be far below the others'. In one test each on Si, TiN and HfO₂, relaxing the slabs in RPBE at its own volume raised them by 1, 5 and 19% (up to 0.65 eV), which closed under a fifth of that difference. A second search, twice as hard and from another seed, ended over 0.05 eV a cell above or below the first in 3 of 78 plain overlayers, and in 33 of 76 rebuilt layers. Those 33 differed by a median 3% of the mean reaction energy (0.04 eV), and four by over 10%. On the same structures and one k-point, VASP differed from our DFT code by a mean 0.7% in both 173 reaction energies (0.01 eV) and 100 removal energies (0.03 eV).", "lowest_structure_in_r²SCAN+rVV10": "The added atoms lie on the surface, and break none of its back bonds. Still whole: 0 of the 4 HCl.", "reaction_energies_eV (negative is downhill)": [{"reaction": "HCl(g) → HCl(surface, split or whole)", "mean_from_the_starting_surface": {"r²SCAN+rVV10": -3.58, "RPBE": -2.9, "rev-vdW-DF2": -3.32, "HSE06": -3.32}, "methods_on_its_sign": "they agree", "mean_from_3_to_4_in_the_cell": {"r²SCAN+rVV10": -3.65, "RPBE": -2.91, "rev-vdW-DF2": -3.4, "HSE06": -3.36}}], "taking_off_an_atom": {"about": "The energy to take one atom of the surface into the gas, alone or with ligands from within 5 Å. PET-MAD-S ranked up to 12 unlike atoms that have enough within that reach, mostly with only their own and the nearest others, and DFT relaxed what the easiest of those left behind. That had no further search, so each value is an upper bound on its reaction's energy in this cell. A lone atom was taken from a modified site. Bonds and moves are net changes, since a like atom can drop into the hole. Only these products were tried.", "from_this_surface": [{"leaves_as": "AlCl₃(g)", "its_unpaired_electrons_in_r²SCAN+rVV10": 0, "energy_eV": {"r²SCAN+rVV10": 7.47, "RPBE": 5.54, "rev-vdW-DF2": 6.94, "HSE06": 6.66}, "methods_on_the_sign": "they agree", "bonds_cut": {"Al–N": 3, "Al–Cl": 2}, "net_bonds_gained_by_the_rest": {"Al–N": 1}, "its_ligands": "It had 1 of its 3 ligands, and took 2 from other atoms.", "atoms_tried": 2, "largest_move_of_the_rest_Å": 0.85}, {"leaves_as": "NH₃(g)", "its_unpaired_electrons_in_r²SCAN+rVV10": 0, "energy_eV": {"r²SCAN+rVV10": 6.43, "RPBE": 5.13, "rev-vdW-DF2": 6.0, "HSE06": 6.08}, "methods_on_the_sign": "they agree", "bonds_cut": {"Al–N": 3, "N–H": 2}, "net_bonds_gained_by_the_rest": {"Al–N": 1}, "its_ligands": "It had 1 of its 3 ligands, and took 2 from other atoms.", "atoms_tried": 2, "largest_move_of_the_rest_Å": 0.91}]}, "the_modified_layer": {"about": "All in r²SCAN+rVV10, as means over each group. For the surface's own atoms, two numbers are the values before and after the modification. Bonds are judged by distance. A back bond joins two of the starting surface's atoms, other than H and terminal groups, and counts as broken once it's 25% longer or another atom has gone into it. ICOHP (more negative for a stronger covalent bond, and not a bond energy) and the bond order ICOBI come from our DFT code's own, still provisional projection, and compare only between bonds of the same elements. Bader's charges are left out where their basins are in doubt. Löwdin's depend on the projection, and show only trends.", "added_atoms": [{"atoms": "4 Cl, bonded to 1 Al", "height_over_those_Å": 2.05, "Bader_charge_e": -0.83, "Löwdin_charge_e": -0.3, "Cl–Al": {"length_Å": 2.141, "ICOHP_eV": -7.17, "ICOBI": 0.82}}, {"atoms": "4 H, bonded to 1 N", "height_over_those_Å": 0.97, "Bader_charge_e": 0.41, "Löwdin_charge_e": 0.33, "H–N": {"length_Å": 1.026, "ICOHP_eV": -8.53, "ICOBI": 0.82}}], "lowest_and_highest_added_atom_over_the_starting_top_Å": [0.95, 2.11], "mean_distance_to_the_nearest_like_added_atom_Å": {"Cl": 3.72, "H": 3.17}, "the_surface's_atoms": [{"atoms": "4 Al, bonded to 1 Cl of the added atoms", "rise_Å": 0.26, "Bader_charge_e": [2.43, 2.5], "change_of_Löwdin_charge_e": -0.12, "back_bonds_an_atom": {"before": 3.0, "kept": 3.0}, "kept_back_bonds": {"to": "N", "length_Å": [1.81, 1.884], "ICOHP_eV": [-6.41, -5.4], "ICOBI": [0.776, 0.587]}}, {"atoms": "4 N, bonded to 1 H of the added atoms", "rise_Å": -0.02, "Bader_charge_e": [-2.42, -2.09], "change_of_Löwdin_charge_e": 0.08, "back_bonds_an_atom": {"before": 3.0, "kept": 3.0}, "kept_back_bonds": {"to": "Al", "length_Å": [1.804, 1.881], "ICOHP_eV": [-6.81, -5.52], "ICOBI": [0.797, 0.581]}}], "broken_back_bonds_in_the_cell": 0}, "levels_eV": {"about": "The edges are the highest filled and lowest empty levels on the mesh, from the vacuum over the top face. The whole slab's are often states of its untreated back, so the upper half's take only levels with a third or more of their weight above about the starting slab's middle, and can jump by 1 eV or more as a level crosses that share. They are a thin slab's, which may be surface states, and aren't the bulk's ionisation energy or electron affinity.", "edges": {"r²SCAN+rVV10": {"before": {"whole_slab": [-5.83, -2.68], "upper_half": [-5.83, -2.68]}, "after": {"whole_slab": [-7.48, -4.23], "upper_half": [-7.48, -3.2]}}, "HSE06": {"before": {"whole_slab": [-6.3, -2.43], "upper_half": [-6.3, -2.43]}, "after": {"whole_slab": [-8.06, -4.09], "upper_half": [-8.06, -3.0]}}}, "rise_of_the_vacuum_level_over_the_held_atoms'_potential": {"r²SCAN+rVV10": 1.67, "RPBE": 1.67, "rev-vdW-DF2": 1.55, "HSE06": 1.79}}, "other_structures": {"others_that_r²SCAN+rVV10_relaxed_to_within_0.01_to_0.2_eV_a_cell": 0, "some_with_other_sites_or_bonds (which needn't be the next lowest)": [{"r²SCAN+rVV10_energy_above_this_one_eV_a_cell": 1.37, "added_atoms": "4 Cl bonded to 1 Al; 4 H bonded to 1 N. Broken bonds of the surface's own: 1. New ones: 2."}]}, "structure": {"about": "Relaxed in r²SCAN+rVV10, in Cartesian Å, and without its 48 deepest atoms.", "cell": [[10.556, 0.0, 0.0], [-4.685, 8.773, 0.0], [0.0, 0.0, 28.0]], "added": ["Cl 2.92 3.76 12.97", "Cl 8.54 1.13 12.97", "Cl 0.58 8.15 12.97", "Cl 6.20 5.51 12.97", "H 4.21 1.93 11.81", "H 4.66 7.82 11.81", "H 1.86 6.32 11.81", "H 7.01 3.43 11.81"], "others": ["Al 0.57 8.77 10.92", "Al 2.91 4.38 10.92", "Al 5.69 5.86 10.92", "Al 8.04 1.48 10.92", "N 4.39 1.66 10.84", "N 4.79 7.51 10.84", "N 2.05 6.05 10.84", "N 7.13 3.12 10.84", "N 1.66 0.19 10.84", "N -0.68 4.58 10.84", "Al 0.15 3.02 10.70", "Al -2.19 7.40 10.70", "N 4.58 4.61 10.05", "N 6.92 0.22 10.05", "Al -2.30 4.41 10.04", "Al 0.35 5.83 10.04", "Al 2.69 1.44 10.04", "Al 0.04 0.03 10.04", "Al 5.46 2.95 10.01", "Al 3.12 7.34 10.01", "N -0.49 7.52 9.99", "N 7.32 6.05 9.99", "N 1.85 3.13 9.99", "N 9.66 1.67 9.99", "Al 4.30 5.13 8.23", "Al 6.64 0.74 8.23", "N 5.75 2.42 8.23", "N 3.40 6.80 8.23", "N 8.47 3.87 8.21", "N 3.02 0.96 8.21", "N 0.68 5.35 8.21", "N 6.13 8.26 8.21", "Al 7.03 6.59 8.19", "Al 9.37 2.20 8.19", "Al -0.78 8.06 8.19", "Al 1.57 3.67 8.19", "Al -0.98 5.13 7.34", "Al 1.37 0.74 7.34", "Al 6.84 3.67 7.33", "Al 4.10 2.21 7.33", "Al 1.76 6.59 7.33", "Al 4.49 8.05 7.33", "N 5.94 5.33 7.32", "N 8.28 0.95 7.32", "N 0.88 8.27 7.32", "N 3.22 3.88 7.32", "N -1.87 6.80 7.32", "N 0.47 2.42 7.32"]}, "beyond_DFT": {"method": "The RPA is exact exchange and the random-phase approximation's correlation on PBEsol's orbitals, in our DFT code, as single points without spin on the r²SCAN+rVV10 structures, and rSE adds renormalised single excitations. The slabs have one shifted k-point, or 2×2 where that needed a large correction, and 10 Å or more of vacuum, and the response a cutoff of 200 eV, with our DFT code's own corrections for the mesh and that cutoff. A 2×2 mesh moved three such energies by at most 2%, and six with large corrections by 1 to 22% (about 0.02 eV at most). 400 eV moved three on Si(100) by about 1%. These values haven't been checked against measurements.", "k_mesh": "1×1", "reaction": "HCl(g) → HCl(surface, split or whole)", "mean_from_the_starting_surface_eV": {"RPA": -3.37, "RPA+rSE": -3.37}}, "run_times": ["r²SCAN+rVV10 relaxation of the starting surface in our DFT code, with other functionals' single points (96 atoms): 544 s on 16 vCPUs (Intel Xeon).", "r²SCAN+rVV10 relaxations of a gas in our DFT code, with other functionals' single points, 3 runs (2 to 4 atoms): 56 to 291 s each on 8 vCPUs (AMD EPYC).", "relaxations with the treatment undone, on the learned potential PET-MAD-S (1.6): 38 s on 16 vCPUs (Intel Xeon 6975P-C).", "HSE06 single points in our DFT code, from r²SCAN+rVV10's states, 2 runs (96 to 100 atoms): 525 to 1,013 s each on 32 vCPUs (AMD EPYC 9755).", "basin hopping on the learned potentials PET-MAD-XS and PET-MAD-S (1.6), 2 runs (104 atoms): 1,972 to 2,041 s each on 16 vCPUs (AMD EPYC).", "r²SCAN+rVV10 relaxations of a coverage's candidates in our DFT code, with other functionals' single points (104 atoms): 1,086 s on 16 vCPUs (Intel Xeon).", "relaxations with a learned potential, and not DFT, 3 runs (104 atoms): 1 s each on one shared H100.", "r²SCAN+rVV10 relaxations of the surfaces that products leave behind, in our DFT code, with other functionals' single points (100 atoms): 580 s on 16 vCPUs (Intel Xeon).", "the RPA on PBEsol's orbitals, in our DFT code, 3 runs (2 to 104 atoms): 12 to 29 s each on one H100."]}